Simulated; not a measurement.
{"material": "ZrO2 with Y on 9.38% of the cation sites and V on 9.38% of the cation sites, stress-free", "series": ["Fluorite oxides with 3 Y on cation sites and 3 V on cation sites, in a cell of 32 formula units, stress-free: the host changes", "ZrO2 with 3 X on cation sites and 3 V on cation sites, in a cell of 32 formula units, stress-free: the element X changes", "ZrO2 with n Y on cation sites and n V on cation sites, in a cell of 32 formula units, stress-free: the number n changes"], "method": "Plane-wave PAW DFT in our DFT code, with static nuclei, in a neutral periodic cell of 32 formula units, Zr26Y3V3O64. Structures were searched with the learned potential PET-MAD, which also proposed the steps, and relaxed on r²SCAN+rVV10's forces at the k-point (¼, ¼, ¼). Values in r²SCAN, PBEsol and LDA are each relaxed again in that functional, on its own lattice, and HSE06's are single points on the r²SCAN+rVV10 structures. Energies, gaps and charges are taken on four k-points that include Γ, after a search for lower electronic states, which also tries spin in the main method, and in the others if the gap is narrow. A gap is between the last filled and the first empty level there, a defect's included. The smooth cutoff is centred at 570 eV, or 510 eV in HSE06. The cell's edges are free and its angles held, but for the monoclinic phase's own. The polar phase's long axis is a, its polar and spacer layers alternate along b, and its polar axis is c. Space groups are those of the pure oxides. Each phase was tested for a plateau by relaxing its atoms further, towards 0.001 eV/Å, and then its cell if they moved, and any fall of over 0.5 meV per formula unit was kept. The cations are in one fixed quasi-random arrangement. Coordinations are Hoppe's effective ones, with their weighted bond lengths. The search for the tetragonal phase leans against forms in which Hf and Zr lose their eighth bond, and of two searches for a sevenfold phase, one that keeps it whole is preferred to one that half collapses. Two cells' levels are lined up by the mean electrostatic potential at their O atoms. There is no vibrational, surface or interface energy.", "known_errors": ["The checks against measurements give mean differences, for r²SCAN+rVV10 unless another method is named. Our marks were set beforehand. A value's is in brackets, and changes between compositions or stresses have to be within 50% of their size, with 80% going the right way.", "The polar phase's lattice constants, against measured ones of HfO2 with Ce, Y or Zr and of ZrO2: 0.6% off on 16 values (mark 1%). This met our marks.", "The HSE06 gap, against a film of Hf0.5Zr0.5O2: 6% too high on 1 value (mark 10%). This met our marks.", "The tetragonal phase's energy over the monoclinic's at 0 K, against the heats of that change in hot HfO2 and ZrO2: 28% too high on 2 values (mark 30%); the change is 98% off. This missed our marks.", "Whether the dopants with which one lab found a high remanent polarisation (Y, La, Sr, Ba, Nd, Sm and Er) favour polar over monoclinic HfO2, at 6.25%, more than those with a low one (Al, Ga, In, Mg, Co and Ni): 42 of 42 pairs go the right way. This met our marks. The order within either group wasn't tested.", "Which way HfO2's phases move with more Y, Sr, Ba, Mg or Ce, against experiment: 5 of 6 go the right way. This met our marks. The wrong one is Mg's.", "Other dopants weren't checked, nor the effects of vacancies or strain.", "VASP's r²SCAN+rVV10 differs by 6% on 23 energies (of 36 meV per formula unit on average).", "In undoped crystals, on 33 energies (of 47 meV per formula unit on average), the differences from the RPA are 6% for r²SCAN+rVV10, 33% for r²SCAN, 13% for PBEsol, 35% for LDA and 50% for HSE06.", "A doped cell's stress-free phases are searched twice, the second time harder. So a lower form may remain.", "Another quasi-random arrangement of the dopants changed 84 energies between phases by 24% on average, and 28 meV per formula unit at most."], "doubts": ["Some of these results are doubtful; see the notes after them."], "energy_over_the_polar_phase_meV_per_formula_unit": {"monoclinic (P2₁/c)": {"r²SCAN+rVV10": -4.5, "r²SCAN": -16.5, "PBEsol": -22.4, "LDA": -11.5, "HSE06": -27.1, "methods_agree_on_the_sign": "yes"}, "antipolar orthorhombic (Pbca)": {"r²SCAN+rVV10": 25.0, "r²SCAN": 37.0, "PBEsol": 21.6, "LDA": 10.5, "HSE06": 51.4, "methods_agree_on_the_sign": "yes"}, "tetragonal (P4₂/nmc)": {"r²SCAN+rVV10": -45.7, "r²SCAN": -39.9, "PBEsol": -39.2, "LDA": -50.5, "HSE06": -39.3, "methods_agree_on_the_sign": "yes"}}, "lowest_of_these": {"r²SCAN+rVV10": "tetragonal", "r²SCAN": "tetragonal", "PBEsol": "tetragonal", "LDA": "tetragonal", "HSE06": "tetragonal"}, "r²SCAN+rVV10_over_the_polar_phase_in_two_other_quasi_random_arrangements_searched_once_meV_per_formula_unit": ["no polar phase was found", "no polar phase was found"], "changes": {"from": "ZrO2, stress-free", "the monoclinic (P2₁/c) phase's energy over the polar phase's, in meV per formula unit": {"r²SCAN+rVV10": 29.7, "r²SCAN": 33.9, "PBEsol": 30.3, "LDA": 28.0, "HSE06": 35.6, "methods_agree_on_the_sign": "yes"}, "the antipolar orthorhombic (Pbca) phase's energy over the polar phase's, in meV per formula unit": {"r²SCAN+rVV10": 38.8, "r²SCAN": 47.0, "PBEsol": 32.8, "LDA": 23.7, "HSE06": 58.8, "methods_agree_on_the_sign": "yes"}, "the tetragonal (P4₂/nmc) phase's energy over the polar phase's, in meV per formula unit": {"r²SCAN+rVV10": -72.5, "r²SCAN": -70.3, "PBEsol": -65.2, "LDA": -60.6, "HSE06": -71.0, "methods_agree_on_the_sign": "yes"}, "the polar phase's gap, in eV": {"r²SCAN+rVV10": -2.03, "r²SCAN": -1.96, "PBEsol": -1.84, "LDA": -2.05, "HSE06": -1.99, "methods_agree_on_the_sign": "yes"}, "the polar phase's last filled and first empty levels, in eV": {"HSE06": [0.0, -1.98]}}, "phases": {"polar orthorhombic (Pca2₁)": {"search": "PET-MAD relaxed 51 starts, of which 51 kept this phase, and r²SCAN+rVV10 refined 4.", "r²SCAN+rVV10": {"a_b_c_A": [5.328, 5.059, 5.103], "volume_per_cation_site_A3": 34.39, "by_element": {"Y": {"coordination": 6.7, "bond_A": 2.27, "bader_charge_e": 2.25}, "Zr": {"coordination": 6.2, "bond_A": 2.127, "bader_charge_e": 2.69}, "V": {"coordination": 4.6, "bond_A": 1.826, "bader_charge_e": 2.36}, "O": {"coordination": 3.0, "bond_A": 2.085, "bader_charge_e": -1.31}}, "mean_anion_shifts_from_fluorite_A": {"tetragonal_along_a": 0.389, "polar_along_c": 0.192, "antipolar_along_c": 0.232}, "rms_shift_from_the_pure_phase_A": 0.26}, "r²SCAN": {"a_b_c_A": [5.356, 5.071, 5.115]}, "PBEsol": {"a_b_c_A": [5.31, 5.046, 5.092]}, "LDA": {"a_b_c_A": [5.244, 5.007, 5.053]}, "gap_eV": {"r²SCAN+rVV10": 2.37, "r²SCAN": 2.44, "PBEsol": 2.03, "LDA": 1.85, "HSE06": 3.53}}, "monoclinic (P2₁/c)": {"search": "PET-MAD relaxed 51 starts, of which 51 kept this phase, and r²SCAN+rVV10 refined 2.", "r²SCAN+rVV10": {"a_b_c_A": [5.375, 5.133, 5.173], "angles_deg": [90.0, 90.0, 98.2], "volume_per_cation_site_A3": 35.31, "by_element": {"Y": {"coordination": 6.5, "bond_A": 2.246, "bader_charge_e": 2.23}, "Zr": {"coordination": 6.4, "bond_A": 2.131, "bader_charge_e": 2.68}, "V": {"coordination": 4.4, "bond_A": 1.816, "bader_charge_e": 2.36}, "O": {"coordination": 3.0, "bond_A": 2.087, "bader_charge_e": -1.3}}}, "r²SCAN": {"a_b_c_A": [5.394, 5.15, 5.182], "angles_deg": [90.0, 90.0, 98.3]}, "PBEsol": {"a_b_c_A": [5.351, 5.124, 5.176], "angles_deg": [90.0, 90.0, 98.7]}, "LDA": {"a_b_c_A": [5.288, 5.078, 5.147], "angles_deg": [90.0, 90.0, 98.6]}, "gap_eV": {"r²SCAN+rVV10": 2.34, "r²SCAN": 2.37, "PBEsol": 2.02, "LDA": 1.97, "HSE06": 3.49}, "last_filled_and_first_empty_levels'_shifts_from_the_polar_phase_eV": {"HSE06": [0.05, 0.01]}}, "antipolar orthorhombic (Pbca)": {"search": "PET-MAD relaxed 51 starts, of which 51 kept this phase, and r²SCAN+rVV10 refined 2.", "r²SCAN+rVV10": {"a_b_c_A": [5.249, 5.021, 5.083], "volume_per_cation_site_A3": 33.49, "by_element": {"Y": {"coordination": 6.8, "bond_A": 2.267, "bader_charge_e": 2.25}, "Zr": {"coordination": 6.7, "bond_A": 2.145, "bader_charge_e": 2.68}, "V": {"coordination": 4.7, "bond_A": 1.877, "bader_charge_e": 2.34}, "O": {"coordination": 3.2, "bond_A": 2.112, "bader_charge_e": -1.3}}}, "r²SCAN": {"a_b_c_A": [5.266, 5.041, 5.104]}, "PBEsol": {"a_b_c_A": [5.238, 5.011, 5.072]}, "LDA": {"a_b_c_A": [5.195, 4.971, 5.025]}, "gap_eV": {"r²SCAN+rVV10": 1.97, "r²SCAN": 1.99, "PBEsol": 1.76, "LDA": 1.73, "HSE06": 3.1}, "last_filled_and_first_empty_levels'_shifts_from_the_polar_phase_eV": {"HSE06": [0.02, -0.42]}}, "tetragonal (P4₂/nmc)": {"search": "PET-MAD relaxed 51 starts, of which 51 kept this phase, and r²SCAN+rVV10 refined 2.", "r²SCAN+rVV10": {"a_b_c_A": [5.12, 5.202, 5.096], "volume_per_cation_site_A3": 33.93, "by_element": {"Y": {"coordination": 7.5, "bond_A": 2.304, "bader_charge_e": 2.27}, "Zr": {"coordination": 6.4, "bond_A": 2.14, "bader_charge_e": 2.69}, "V": {"coordination": 4.0, "bond_A": 1.753, "bader_charge_e": 2.32}, "O": {"coordination": 2.9, "bond_A": 2.072, "bader_charge_e": -1.31}}, "rms_shift_from_the_pure_phase_A": 0.24, "share_of_Hf_and_Zr_with_eight_bonds_of_those_that_vacancies_allow": 0.92}, "r²SCAN": {"a_b_c_A": [5.131, 5.225, 5.107]}, "PBEsol": {"a_b_c_A": [5.112, 5.18, 5.084]}, "LDA": {"a_b_c_A": [5.072, 5.12, 5.044]}, "gap_eV": {"r²SCAN+rVV10": 2.53, "r²SCAN": 2.55, "PBEsol": 2.23, "LDA": 2.18, "HSE06": 3.69}, "last_filled_and_first_empty_levels'_shifts_from_the_polar_phase_eV": {"HSE06": [0.03, 0.18]}}, "non-polar orthorhombic (Pbcn)": {"search": "PET-MAD relaxed 27 starts, of which 0 kept this phase, and r²SCAN+rVV10 refined 2.", "not_found": "In r²SCAN+rVV10 it relaxed to a structure nearer to the tetragonal phase. It ended 0.24 Å rms from the pure tetragonal phase, with 0 atoms over 0.7 Å from its sites, and 11% of the way to the polar phase. That end lies at -45.7 meV per formula unit from the polar phase."}}, "r²SCAN+rVV10_structure_of_the_polar_phase": {"cell_A": [[10.657, 0.0, 0.0], [0.0, 10.118, 0.0], [0.0, 0.0, 10.205]], "fractional_positions": {"Y": "0.0046 0.0086 0.0096; 0.4921 0.2505 0.2557; 0.5080 0.5077 0.5006", "Zr": "0.0150 0.0009 0.4994; 0.9956 0.2487 0.2617; 0.9897 0.2404 0.7501; 0.0169 0.5072 0.0016; 0.0160 0.4984 0.5015; 0.9943 0.7439 0.2516; 0.9807 0.7389 0.7413; 0.2391 0.0129 0.2459; 0.2324 0.0035 0.7551; 0.2620 0.2413 0.9930; 0.2706 0.2331 0.5031; 0.2367 0.5101 0.7546; 0.2663 0.7448 0.0075; 0.2606 0.7418 0.4990; 0.5145 0.0190 0.9986; 0.5151 0.9998 0.4958; 0.4856 0.2416 0.7499; 0.5156 0.5207 0.9876; 0.4986 0.7549 0.2456; 0.7388 0.0181 0.2457; 0.7521 0.9914 0.7606; 0.7616 0.2549 0.9920; 0.7640 0.2293 0.5087; 0.7370 0.5061 0.7376; 0.7747 0.7509 0.9961; 0.7606 0.7309 0.4779", "V": "0.2239 0.5009 0.2641; 0.4655 0.7539 0.7575; 0.7119 0.4949 0.2511", "O": "0.1408 0.1567 0.1336; 0.1157 0.1386 0.3797; 0.1389 0.1355 0.6285; 0.1187 0.1495 0.8762; 0.0596 0.4196 0.1849; 0.1756 0.3969 0.4061; 0.0758 0.4003 0.6686; 0.1788 0.4091 0.9260; 0.1687 0.6261 0.1424; 0.1031 0.6357 0.3812; 0.1424 0.6345 0.6254; 0.1058 0.6452 0.8780; 0.0866 0.8998 0.1786; 0.1804 0.9013 0.4220; 0.0711 0.8985 0.6662; 0.1804 0.9036 0.9226; 0.3818 0.1229 0.1210; 0.3669 0.0914 0.3801; 0.3922 0.1038 0.6269; 0.3638 0.1078 0.8744; 0.3060 0.3888 0.1780; 0.4191 0.3307 0.4348; 0.3222 0.3472 0.6761; 0.4281 0.3487 0.9252; 0.4197 0.6433 0.1075; 0.3373 0.5961 0.3576; 0.3947 0.6244 0.6404; 0.3532 0.6123 0.8796; 0.3329 0.8609 0.1645; 0.4288 0.8296 0.4256; 0.3149 0.8419 0.6755; 0.4275 0.8487 0.9020; 0.6417 0.1498 0.1212; 0.6193 0.1355 0.3838; 0.6448 0.1060 0.6284; 0.6122 0.1492 0.8769; 0.5688 0.4310 0.1694; 0.6829 0.3922 0.3884; 0.5866 0.3793 0.6612; 0.6765 0.4167 0.9153; 0.6659 0.6406 0.1153; 0.6088 0.6344 0.3569; 0.6582 0.6194 0.6014; 0.5887 0.6520 0.8430; 0.5765 0.9155 0.1647; 0.6701 0.8932 0.4045; 0.5554 0.8631 0.6747; 0.6706 0.9086 0.9229; 0.8821 0.1487 0.1348; 0.8654 0.1027 0.3809; 0.8937 0.1066 0.6273; 0.8572 0.1219 0.8740; 0.8113 0.4006 0.1597; 0.9250 0.3391 0.4284; 0.8266 0.3426 0.6688; 0.9288 0.3518 0.9197; 0.9263 0.6562 0.0921; 0.8441 0.6031 0.3368; 0.8940 0.6071 0.6082; 0.8538 0.6140 0.8616; 0.8374 0.8776 0.1495; 0.9268 0.8404 0.4154; 0.8138 0.8419 0.6502; 0.9088 0.8645 0.8818"}}, "notes_on_the_results": {"doubts": ["The cell that is listed as the polar phase is strongly distorted, and lies 28% of the way to the tetragonal phase. The other energies count from it."]}, "run_times": ["one phase's search with PET-MAD, and its r²SCAN+rVV10 relaxations in our DFT code, 20 runs (96 atoms): 131 to 550 s each on 8 vCPUs (AMD EPYC, AMD EPYC 9755, Intel Xeon, Intel Xeon 6975P-C).", "tighter r²SCAN+rVV10 relaxations of the phases in our DFT code, 10 runs (96 atoms): 50 to 91 s each on 8 vCPUs (AMD EPYC 9755, Intel Xeon 6975P-C).", "r²SCAN+rVV10 single points in our DFT code, with a search for lower electronic states and Bader charges (96 atoms): 1,686 s on 8 vCPUs (AMD EPYC 9755).", "the phases, bands and saddle relaxed again in r²SCAN, in our DFT code, with steps from PET-MAD (96 atoms): 1,657 s on 8 vCPUs (AMD EPYC 9755).", "tighter r²SCAN relaxations of the phases in our DFT code (96 atoms): 228 s on 8 vCPUs (AMD EPYC 9755).", "r²SCAN single points in our DFT code, with a search for lower electronic states (96 atoms): 797 s on 8 vCPUs (AMD EPYC 9755).", "the phases, bands and saddle relaxed again in PBEsol, in our DFT code, with steps from PET-MAD (96 atoms): 2,161 s on 8 vCPUs (AMD EPYC 9755).", "tighter PBEsol relaxations of the phases in our DFT code (96 atoms): 171 s on 8 vCPUs (AMD EPYC 9755).", "PBEsol single points in our DFT code, with a search for lower electronic states (96 atoms): 187 s on 8 vCPUs (AMD EPYC 9755).", "the phases, bands and saddle relaxed again in LDA, in our DFT code, with steps from PET-MAD (96 atoms): 2,184 s on 8 vCPUs (AMD EPYC 9755).", "tighter LDA relaxations of the phases in our DFT code (96 atoms): 134 s on 8 vCPUs (AMD EPYC 9755).", "LDA single points in our DFT code, with a search for lower electronic states (96 atoms): 151 s on 8 vCPUs (AMD EPYC 9755).", "HSE06 single points in our DFT code, with a search for lower electronic states (96 atoms): 65 s on one H100."]}